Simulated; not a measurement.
{"formula": "Ti2RuPd", "space_group": "P4/mmm", "property": "optical response and colour of a metal", "method": {"name": "r²SCAN", "program": "dft", "known_error": "In our tests on 21 metals, its reflectance near 633 nm missed the measured one by 4 percentage points in the median, but by 19 to 28 in copper, TiN and AuAl₂, and in an earlier test by 38 in VN."}, "notes": ["The spectrum is that of independent particles, without local fields or spin–orbit coupling. The free electrons' damping isn't calculated, but taken as 0.1 eV. The transitions between bands are smeared by 0.1 eV, and their lifetimes, which would smooth peaks and dips, are left out.", "A reflectance is a flat surface's at normal incidence, and the colour is that of its mirror reflection in daylight. They and ε are means over polarisations. The film is free-standing and has that mean ε, and the sunlight is AM1.5G. The sphere is far smaller than the wavelength, and a value for a range is a mean over photon energy. The dip is the lowest clear local minimum from 390 to 750 nm, and its place is only rough.", "The lowest plasmon is taken as the first energy at which ε₁ rises through zero with an ε₂ under 2, or under 5 if that zero is sharp. The strongest peak of energy loss can lie far higher. Over 8 eV ε₁ often grazes zero, so the plasmon can be many eV wide, and another zero could have counted. Its energy hasn't been tested against measurement."], "values": {"unscreened_plasma_energy_of_free_electrons_eV": 4.95, "least_unscreened_plasma_energy_over_polarisations_eV": 4.76, "polarisation_of_plasmon_and_onset": "along c", "lowest_plasmon_eV": 11.17, "interband_onset_eV": null, "reflectance_percent": {"450 nm": 50, "550 nm": 44, "633 nm": 47, "650 nm": 47}, "permittivity_at_633_nm": {"ε1": 5.2, "ε2": 17}, "dip_in_reflectance": {"wavelength_nm": 530, "reflectance_percent": 44}, "interband_ε2": {"0.5 eV": 58, "0.75 eV": 54, "1 eV": 31, "1.25 eV": 19, "1.5 eV": 14, "2 eV": 17, "3 eV": 20, "5 eV": 12}, "colour_CIELAB": {"L*": 73, "a*": 3, "b*": -4, "C*": 5}, "sunlight_absorbed_by_an_opaque_piece_percent": 43, "daylight_through_a_10_nm_film_percent": 27, "width_of_hyperbolic_range_eV": 0.0, "absorption_of_a_small_sphere_in_water_um2_per_um3": {"400 to 700 nm": 11, "700 to 1350 nm": 6.7}, "mean_interband_ε2_from_800_to_2500_nm": 34}, "structure": {"cell": {"a": 3.084, "c": 6.315}, "sites": [["Ti", "2g", 0, 0, 0.2375], ["Ru", "1c", 0.5, 0.5, 0], ["Pd", "1d", 0.5, 0.5, 0.5]], "relaxed_in": "r²SCAN", "starting_structure": "a calculated one from the Alexandria database"}, "ground_state": {"method": "r²SCAN", "program": "dft", "energy_above_hull_meV_per_atom": 62, "magnetic_order": "none"}, "notes_on_the_results": {"notes": ["The free electrons' plasma energy is 4.95 eV (4.8 across c and 5.3 along c). The plasmon is given for light polarised along c, where the crystal conducts best. That polarisation's ε₁ first rises through zero at 1.82 eV, but with an ε₂ of 12 that is too damped to count as a plasmon. The lowest zero that is sharp, or has little loss, is the plasmon at 11.17 eV.", "Up to 8 eV, the mean ε₂ of the transitions between bands has a local peak of 25 at 4.0 eV. For light polarised along c, the ε₂ of the transitions between bands is already over 1 at 0.3 eV, the lowest energy that is looked at, so no onset is given. A clear window, in which it stays under 1 just above the plasmon, is looked for only where the plasmon lies under 5 eV.", "At 633 nm, depending on the polarisation, it reflects 49% across c and 42% along c, a contrast of 7 points.", "The absorption of a small sphere of it in water has no strong, clear peak between 0.5 and 5 eV, but rises to 38 μm² per μm³ by 5 eV. The sphere's plasmon needs ε₁ near −3.5 and a small ε₂.", "From 1.44 eV to 1.82 eV, ε₁ is negative for one polarisation and positive for another, and that is the widest of several such stretches. But to count as hyperbolic it has to be larger in size than ε₂ in both, and no such range is 0.05 eV wide. Within that stretch it comes nearest at 1.62 eV, where ε is 6.7 + 16i across c and −6.3 + 15i along c."]}, "run_times": {"this_property": ["r²SCAN single point with independent-particle optics (4 atoms, 968 k-points, 484-point k-mesh for the optics, 70 bands, k·p interpolation between the k-points): 33 s on 4 vCPUs (AMD EPYC)."]}}